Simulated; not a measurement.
{"title": "Ligand exchange on a hydrogen-ended face, on Si(100)-(2×1), with one H on each dimer atom: SiH₃(NiPr₂) binds at Si–H and loses NiPr₂ as HNiPr₂", "sort": "ligand exchange on a hydrogen-ended face", "process": "Steps of this sort occur in a precursor's half-cycle of atomic layer deposition. These molecules and this surface are one of many combinations that were calculated for comparison, and need not be a working process.", "equation": "Si–H* + SiH₃(NiPr₂) → Si–SiH₃* + HNiPr₂", "notation": "A star marks what is bound to the surface. NiPr₂ is diisopropylamido.", "surface": "Si(100)-(2×1), with one H on each dimer atom", "molecules": ["SiH₃(NiPr₂), (diisopropylamino)silane (DIPAS)", "HNiPr₂, diisopropylamine"], "series": [{"series": "on several surfaces: SiH₃(NiPr₂) binds at X–H and loses NiPr₂ as HNiPr₂", "what_changes": "the surface", "here": "Si(100)-(2×1), with one H on each dimer atom"}, {"series": "on Si(100)-(2×1), with one H on each dimer atom: SiH₃L binds at Si–H and loses L as HL", "what_changes": "the ligand L", "here": "NiPr₂"}], "method": {"slab": "The slab was cut from the bulk crystal, with 7 atomic layers and an H-capped back. The lowest 2 layers and their H are held. The cell has r²SCAN+rVV10's own lattice constants. This is the flat monohydride, whereas a wafer that was last cleaned in HF is rougher and richer in H. For this record DFT relaxed all but the 32 held atoms of the slab's 80 (Si₅₆H₂₄), in a periodic cell of 10.87 by 10.87 Å at 90° (1.18 nm²) that is 30 Å high.", "dft": "Plane-wave PAW DFT in our DFT code, with a cutoff of 510 eV (around which the plane waves fade out), a 2×2 mesh of k-points shifted from Γ by 0.5 and 0.5 of a step, Gaussian smearing of 0.01 eV and a dipole correction. Each gas is one molecule in a box, at the same cutoff. Structures were converged on r²SCAN+rVV10's own forces, to 0.03 eV/Å unless a doubt says otherwise, by our optimiser, in which a learned potential only chooses the next point. Each energy is then a single point with a search for lower electronic states, magnetic ones included. The values in HSE06-D3(BJ), rev-vdW-DF2, RPBE and ωB97M-V are such single points on r²SCAN+rVV10's structures, and not those methods' own minima or saddles. RPBE has no dispersion term, so can put a state that dispersion binds, as it does a large adsorbed molecule, far too high.", "search": "Paths were searched with the potential PET-MAD (PET-MAD-S 1.6, learned from r²SCAN without spin), with D3(BJ) added. From 1 choice of reacting atoms it relaxed 220 poses with the bonds half made, tried to climb from 40 of them to saddles, and drove the bonds from 20 other starts, and found 35 paths, repeats included. A second learned potential made 144 further searches for saddles and relaxed 200 poses of the adsorbed gas. 8 of the lowest paths were then tried in DFT. The record gives one that runs downhill from the gas if there is one, and otherwise the lowest, preferring those without side reactions. Each saddle has a negative curvature in DFT, and was followed down on both sides. A lower path, or another reaction altogether, may exist. Any barrier between the gas and the path's start wasn't searched for in DFT.", "clusters": "A value “on a cluster” is the slab's in ωB97M-V, plus the named method's less ωB97M-V's on C6H27NSi5, which is cut from each structure around the reacting atoms, with H on its 8 cut bonds. A gas is its own cluster. Those runs are our DFT code's, all-electron and scalar-relativistic, with the functionals in x2c-TZVPPall with added diffuse functions, and with no counterpoise correction. CCSD(T) is on restricted Hartree–Fock orbitals, with a frozen core and frozen natural orbitals, in x2c-TZVPPall, and MP2 adds the step to x2c-QZVPPall with diffuse functions, without extrapolating. Whatever the cluster leaves out, such as most of a molecule's binding by dispersion, stays the hybrid's. As a test of the cut, the change from r²SCAN+rVV10 to ωB97M-V in the barrier differs by 0.02 eV between cluster and slab, or 2% of that value.", "zero_point_terms": "They are harmonic, from the vibrations of 15 atoms at and around the reacting bonds, with all the others held. Each is for r²SCAN+rVV10's own states, and needn't suit a method whose value is between others. None is given for a value whose free molecule isn't wholly among those atoms.", "warnings": "The optimiser's points go through the program's interface for dynamics, which can warn of a trajectory's energy whenever the search jumps to an unrelated structure. A real change of electronic state at a given structure shows against its single point, and is then listed as a doubt."}, "known_errors": ["This sort of step hasn't been checked against measurements. Where 17 of our saddles' energies from the gas were set against experiments, mostly for small molecules on silicon and metals, r²SCAN+rVV10 was off by 0.38 eV on average (70% of their mean size), and too low in 16. On the same structures the error was 0.30 eV (55%) in rev-vdW-DF2, 0.28 eV (51%) in RPBE.", "In 97 random steps of this kind, searched with one potential, a second search with twice the tries found a path more than 0.1 eV lower, or one with no barrier, in 16, where barriers averaged 0.9 eV. Three slower ones hadn't ended, and neither search can find a mechanism that wasn't among its routes.", "On our structures, mostly of non-metals, VASP's single points repeated 133 of r²SCAN+rVV10's barriers to 0.008 eV on average (1% of their mean size), and 159 reaction energies to 0.012 eV (1%). A finer k-mesh moved such values by under 0.01 eV on average (under 1%), and by 0.17 eV at most.", "Energies are electronic ones, extrapolated to no smearing, with no zero-point, thermal or entropy terms and no spin–orbit coupling. They hold for this slab and coverage, and the slab's size wasn't varied for this case."], "reacting_bonds": {"site_and_mechanism": "at a SiH bonded to three Si, with that group's own hydrogen", "bonds_to_form": ["H79–N88", "Si81–Si55"], "bonds_to_break": ["Si55–H79"], "bonds_free_to_break_or_stay": ["Si81–N88"]}, "outcome": "Three saddles were found on the path.", "values": [{"quantity": "barrier", "definition": "The energy of saddle 3 less that of the path's start. It's the path's largest rise from a minimum to a later saddle.", "eV": {"r²SCAN+rVV10": 0.97, "CCSD(T) on a cluster": 1.1, "HSE06-D3(BJ)": 0.88, "rev-vdW-DF2": 0.95, "RPBE": 1.21, "ωB97M-V": 1.13}, "agreement": "The slab's 4 methods with dispersion span 0.25 eV, or 26% of r²SCAN+rVV10's value.", "zero_point_term_to_add_eV": {"r²SCAN+rVV10": 0.09}}, {"quantity": "saddle's energy from the gas", "definition": "The energy of saddle 3 less that of the reactants apart. It's negative where the saddle lies below the gas's level.", "eV": {"r²SCAN+rVV10": 0.54, "CCSD(T) on a cluster": 0.58, "HSE06-D3(BJ)": 0.32, "rev-vdW-DF2": 0.5, "RPBE": 1.52, "ωB97M-V": 0.58}, "agreement": "The slab's 4 methods with dispersion agree on the sign, and span 0.26 eV, or 48% of r²SCAN+rVV10's value. RPBE, without dispersion, has the same sign as r²SCAN+rVV10."}, {"quantity": "reverse barrier", "definition": "The energy of saddle 3 less that of the path's end. It's the largest such rise on the way back from the path's end.", "eV": {"r²SCAN+rVV10": 0.83, "CCSD(T) on a cluster": 0.92, "HSE06-D3(BJ)": 0.85, "rev-vdW-DF2": 0.83, "RPBE": 1.25, "ωB97M-V": 0.9}, "agreement": "The slab's 4 methods with dispersion span 0.07 eV, or 8% of r²SCAN+rVV10's value.", "zero_point_term_to_add_eV": {"r²SCAN+rVV10": 0.01}}, {"quantity": "largest rise", "definition": "Each method's own largest rise from one state to a later one, between the reactants and the products, among the states that it calculated. In r²SCAN+rVV10 it's from the path's start to saddle 3.", "eV": {"r²SCAN+rVV10": 0.97, "CCSD(T) on a cluster": 1.1, "HSE06-D3(BJ)": 0.88, "rev-vdW-DF2": 0.95, "RPBE": 1.52, "ωB97M-V": 1.13}, "agreement": "The slab's 4 methods with dispersion span 0.25 eV, or 26% of r²SCAN+rVV10's value.", "zero_point_term_to_add_eV": {"r²SCAN+rVV10": 0.09}}, {"quantity": "adsorption energy", "definition": "The energy of the path's start less that of the reactants apart. It's negative where the gas binds, before it reacts. Only places near the reacting sites were searched.", "eV": {"r²SCAN+rVV10": -0.43, "CCSD(T) on a cluster": -0.52, "HSE06-D3(BJ)": -0.56, "rev-vdW-DF2": -0.44, "RPBE": 0.31, "ωB97M-V": -0.55}, "agreement": "The slab's 4 methods with dispersion agree on the sign, and span 0.13 eV, or 30% of r²SCAN+rVV10's value. RPBE, without dispersion, has the opposite sign to r²SCAN+rVV10."}, {"quantity": "reaction energy", "definition": "The energy of the products apart less that of the reactants apart. It's negative where the step releases energy. The surface after was relaxed from this path's end, and may not be in its lowest form.", "eV": {"r²SCAN+rVV10": -0.02, "CCSD(T) on a cluster": 0.01, "HSE06-D3(BJ)": -0.19, "rev-vdW-DF2": -0.06, "RPBE": -0.12, "ωB97M-V": 0.05}, "agreement": "The slab's 4 methods with dispersion disagree on the sign, and span 0.24 eV."}, {"quantity": "reaction energy before anything leaves", "definition": "The energy of the path's end less that of the reactants apart.", "eV": {"r²SCAN+rVV10": -0.29, "CCSD(T) on a cluster": -0.34, "HSE06-D3(BJ)": -0.53, "rev-vdW-DF2": -0.33, "RPBE": 0.27, "ωB97M-V": -0.32}, "agreement": "The slab's 4 methods with dispersion agree on the sign, and span 0.24 eV, or 83% of r²SCAN+rVV10's value. RPBE, without dispersion, has the opposite sign to r²SCAN+rVV10."}, {"quantity": "desorption energy of what leaves", "definition": "The energy of the products apart less that of the path's end. It includes the surface's relaxation afterwards, and no barrier to it was searched for.", "eV": {"r²SCAN+rVV10": 0.27, "CCSD(T) on a cluster": 0.35, "HSE06-D3(BJ)": 0.34, "rev-vdW-DF2": 0.27, "RPBE": -0.39, "ωB97M-V": 0.37}, "agreement": "The slab's 4 methods with dispersion agree on the sign, and span 0.10 eV, or 37% of r²SCAN+rVV10's value. RPBE, without dispersion, has the opposite sign to r²SCAN+rVV10."}], "rate_constants": {"about": "log₁₀ of rates in s⁻¹ over one saddle at one site, by harmonic transition-state theory. Each takes its method's energies, and r²SCAN+rVV10's quantum vibrations of the atoms that the zero-point terms cover, with those under 50 cm⁻¹ raised to that. The spread is that of the methods with dispersion. It isn't the whole error, since tunnelling, other paths, anharmonic motion and the other atoms' entropy are left out. None is given where a barrier is too low for the theory, or from a molecule that the method binds by under 3kT. They haven't been checked against measurements, and aren't rates of growth or etching.", "tables": [{"of": "From the path's start over saddle 3. The molecule can desorb instead, so this doesn't rank gases by how readily they react.", "rates": [{"celsius": 100, "log10_per_second": {"r²SCAN+rVV10": -2.0, "CCSD(T) on a cluster": -3.8, "HSE06-D3(BJ)": -0.9, "rev-vdW-DF2": -1.7, "RPBE": null, "ωB97M-V": -4.2}, "spread_in_decades": 3.3}, {"celsius": 200, "log10_per_second": {"r²SCAN+rVV10": 1.0, "CCSD(T) on a cluster": -0.4, "HSE06-D3(BJ)": 1.9, "rev-vdW-DF2": 1.2, "RPBE": null, "ωB97M-V": -0.7}, "spread_in_decades": 2.6}, {"celsius": 300, "log10_per_second": {"r²SCAN+rVV10": 3.0, "CCSD(T) on a cluster": 1.8, "HSE06-D3(BJ)": 3.7, "rev-vdW-DF2": 3.1, "RPBE": null, "ωB97M-V": 1.6}, "spread_in_decades": 2.1}, {"celsius": 400, "log10_per_second": {"r²SCAN+rVV10": 4.3, "CCSD(T) on a cluster": 3.3, "HSE06-D3(BJ)": 4.9, "rev-vdW-DF2": 4.5, "RPBE": null, "ωB97M-V": 3.1}, "spread_in_decades": 1.8}]}, {"of": "Backwards from the path's end over saddle 3. The molecule can desorb instead, so this doesn't rank gases by how readily they react.", "rates": [{"celsius": 100, "log10_per_second": {"r²SCAN+rVV10": 0.6, "CCSD(T) on a cluster": -0.6, "HSE06-D3(BJ)": 0.3, "rev-vdW-DF2": 0.6, "RPBE": null, "ωB97M-V": -0.3}, "spread_in_decades": 1.2}, {"celsius": 200, "log10_per_second": {"r²SCAN+rVV10": 3.0, "CCSD(T) on a cluster": 2.1, "HSE06-D3(BJ)": 2.8, "rev-vdW-DF2": 3.0, "RPBE": null, "ωB97M-V": 2.3}, "spread_in_decades": 0.9}, {"celsius": 300, "log10_per_second": {"r²SCAN+rVV10": 4.5, "CCSD(T) on a cluster": 3.8, "HSE06-D3(BJ)": 4.3, "rev-vdW-DF2": 4.5, "RPBE": null, "ωB97M-V": 4.0}, "spread_in_decades": 0.7}, {"celsius": 400, "log10_per_second": {"r²SCAN+rVV10": 5.6, "CCSD(T) on a cluster": 4.9, "HSE06-D3(BJ)": 5.4, "rev-vdW-DF2": 5.6, "RPBE": null, "ωB97M-V": 5.1}, "spread_in_decades": 0.7}]}]}, "notes": ["A separate search over sites and conformers found no product of this equation alone that lies more than 0.05 eV below this path's.", "HSE06-D3(BJ)'s values are less sure, since the program warned of saddle 2 (dispersion reference change)."], "states": {"about": "All of these are r²SCAN+rVV10's, unless a key names another method. An atom's number is its place in the cell, and a bonded neighbour is any atom within about 1.3 times the sum of the covalent radii, which at a saddle can be a mere contact. Energies count from the surface before the step, with any arriving gas far away. An imaginary wavenumber is from DFT's curvature along a direction that the optimiser's model gave, so its size is a lower limit. Stiff vibrations are the harmonic ones above 1300 cm⁻¹, of the atoms around the reacting bonds alone. Bader's charges are left out where their basins were doubtful, and on a slab with covalent bonds between like atoms, where their signs can mislead. Löwdin's are on another scale, and are too positive by the electrons that their orbitals miss, as their mean shows. A slab's gap and edges are those of the whole thin slab at its k-points, surface states and underside included, so they aren't the material's own. Those points omit Γ, so they can overstate even the slab's gap, and serve only to compare states. Where a molecule has no bound empty level, its LUMO is a state of its box. The dipole is the whole cell's, and is positive where its positive end is on top.", "in_order": [{"state": "the surface before the step", "is": "a minimum", "lengths_Å": {"Si55–H79": 1.49}, "stiff_vibrations_per_cm": [2154, 2161], "bonded_neighbours_Å": {"Si55": "H79 1.49, Si42 2.36, Si47 2.36, Si54 2.41", "H79": "Si55 1.49"}, "loewdin_charges_e": {"Si55": 0.15, "H79": -0.04, "mean of all atoms": 0.04}, "gap_eV": {"r²SCAN+rVV10": 1.69, "HSE06-D3(BJ)": 2.12}, "band_edges_from_the_vacuum_eV": {"r²SCAN+rVV10": {"highest_filled": -5.24, "lowest_empty": -3.56}, "HSE06-D3(BJ)": {"highest_filled": -5.49, "lowest_empty": -3.37}}, "dipole_e_Å": 0.04}, {"state": "the arriving gas", "is": "a molecule of SiC₆H₁₇N", "lengths_Å": {"Si81–N88": 1.72}, "stiff_vibrations_per_cm": [1373, 1407, 2146, 2210, 2216, 3000, 3028], "bonded_neighbours_Å": {"Si81": "H83 1.48, H84 1.48, H82 1.49, N88 1.72", "N88": "C86 1.47, C89 1.47, Si81 1.72"}, "loewdin_charges_e": {"Si81": 0.83, "N88": -0.51, "mean of all atoms": 0.03}, "homo_lumo_gap_eV": {"r²SCAN+rVV10": 4.97, "HSE06-D3(BJ)": 5.33}}, {"state": "the path's start", "is": "a minimum", "energy_eV": -0.43, "lengths_Å": {"H79–N88": 2.7, "Si81–Si55": 4.04, "Si55–H79": 1.49, "Si81–N88": 1.72}, "bonded_neighbours_Å": {"Si55": "H79 1.49, Si47 2.35, Si42 2.35, Si54 2.41", "H79": "Si55 1.49", "Si81": "H84 1.49, H83 1.49, H82 1.49, N88 1.72", "N88": "C86 1.47, C89 1.47, Si81 1.72"}, "loewdin_charges_e": {"Si55": 0.15, "H79": -0.06, "Si81": 0.81, "N88": -0.5, "mean of all atoms": 0.04}, "gap_eV": {"r²SCAN+rVV10": 1.68, "HSE06-D3(BJ)": 2.12}, "dipole_e_Å": 0.18}, {"state": "saddle 1", "is": "a saddle", "energy_eV": 0.46, "lengths_Å": {"H79–N88": 1.22, "Si81–Si55": 3.65, "Si55–H79": 1.99, "Si81–N88": 1.81}, "angles_deg": {"Si55–H79–N88": 170, "Si81–N88–H79": 94, "H79–Si55–Si81": 33, "N88–Si81–Si55": 61}, "imaginary_wavenumber_per_cm": 489, "bonded_neighbours_Å": {"Si55": "Si47 2.37, Si42 2.38, Si54 2.42", "H79": "N88 1.22", "Si81": "H84 1.47, H83 1.48, H82 1.48, N88 1.81", "N88": "H79 1.22, C89 1.51, C86 1.51, Si81 1.81"}, "loewdin_charges_e": {"Si55": -0.26, "H79": 0.19, "Si81": 0.79, "N88": -0.37, "mean of all atoms": 0.04}, "gap_eV": {"r²SCAN+rVV10": 1.65, "HSE06-D3(BJ)": 2.08}, "dipole_e_Å": 1.11}, {"state": "intermediate 1", "is": "a minimum", "energy_eV": 0.45, "lengths_Å": {"H79–N88": 1.14, "Si81–Si55": 3.61, "Si55–H79": 2.11, "Si81–N88": 1.82}}, {"state": "saddle 2", "is": "a saddle", "energy_eV": 0.53, "lengths_Å": {"H79–N88": 1.04, "Si81–Si55": 2.92, "Si55–H79": 2.48, "Si81–N88": 1.89}, "angles_deg": {"Si55–H79–N88": 132, "Si81–N88–H79": 97, "H79–Si55–Si81": 49, "N88–Si81–Si55": 82}, "imaginary_wavenumber_per_cm": 44, "bonded_neighbours_Å": {"Si55": "Si42 2.37, Si47 2.37, Si54 2.42, Si81 2.92", "H79": "N88 1.04", "Si81": "H84 1.48, H83 1.48, H82 1.50, N88 1.89, Si55 2.92", "N88": "H79 1.04, C89 1.52, C86 1.52, Si81 1.89"}, "loewdin_charges_e": {"Si55": -0.29, "H79": 0.31, "Si81": 0.69, "N88": -0.33, "mean of all atoms": 0.04}, "gap_eV": {"r²SCAN+rVV10": 1.57, "HSE06-D3(BJ)": 1.99}, "dipole_e_Å": 1.09}, {"state": "intermediate 2", "is": "a minimum", "energy_eV": 0.52, "lengths_Å": {"H79–N88": 1.03, "Si81–Si55": 2.67, "Si55–H79": 2.64, "Si81–N88": 1.94}}, {"state": "saddle 3", "is": "a saddle", "energy_eV": 0.54, "lengths_Å": {"H79–N88": 1.02, "Si81–Si55": 2.55, "Si55–H79": 2.77, "Si81–N88": 2.06}, "angles_deg": {"Si55–H79–N88": 111, "Si81–N88–H79": 102, "H79–Si55–Si81": 55, "N88–Si81–Si55": 90}, "imaginary_wavenumber_per_cm": 109, "bonded_neighbours_Å": {"Si55": "Si47 2.37, Si42 2.37, Si54 2.43, Si81 2.55", "H79": "N88 1.02", "Si81": "H83 1.49, H82 1.51, H84 1.51, N88 2.06, Si55 2.55", "N88": "H79 1.02, C89 1.51, C86 1.52, Si81 2.06"}, "loewdin_charges_e": {"Si55": -0.12, "H79": 0.31, "Si81": 0.55, "N88": -0.32, "mean of all atoms": 0.04}, "gap_eV": {"r²SCAN+rVV10": 1.67, "HSE06-D3(BJ)": 2.1}, "dipole_e_Å": 0.77}, {"state": "the path's end", "is": "a minimum", "energy_eV": -0.29, "lengths_Å": {"H79–N88": 1.01, "Si81–Si55": 2.34, "Si55–H79": 4.09, "Si81–N88": 3.61}, "bonded_neighbours_Å": {"Si55": "Si81 2.34, Si42 2.36, Si47 2.36, Si54 2.41", "H79": "N88 1.01", "Si81": "H83 1.48, H82 1.48, H84 1.49, Si55 2.34", "N88": "H79 1.01, C86 1.47, C89 1.48"}, "loewdin_charges_e": {"Si55": 0.01, "H79": 0.28, "Si81": 0.41, "N88": -0.42, "mean of all atoms": 0.04}, "gap_eV": {"r²SCAN+rVV10": 1.69, "HSE06-D3(BJ)": 2.12}, "dipole_e_Å": 0.15}, {"state": "the surface after the step", "is": "a minimum", "lengths_Å": {"Si81–Si55": 2.34}, "stiff_vibrations_per_cm": [2152, 2199, 2209, 2211], "bonded_neighbours_Å": {"Si55": "Si81 2.34, Si42 2.36, Si47 2.36, Si54 2.41", "Si81": "H82 1.49, H83 1.49, H84 1.49, Si55 2.34"}, "loewdin_charges_e": {"Si55": 0.0, "Si81": 0.41, "mean of all atoms": 0.04}, "gap_eV": {"r²SCAN+rVV10": 1.69, "HSE06-D3(BJ)": 2.12}, "band_edges_from_the_vacuum_eV": {"r²SCAN+rVV10": {"highest_filled": -5.26, "lowest_empty": -3.56}, "HSE06-D3(BJ)": {"highest_filled": -5.5, "lowest_empty": -3.38}}, "dipole_e_Å": 0.03}, {"state": "the leaving gas", "is": "a molecule of C₆H₁₅N", "lengths_Å": {"H79–N88": 1.02}, "stiff_vibrations_per_cm": [1307, 1337, 1347, 1493, 2904, 3013, 3469], "bonded_neighbours_Å": {"H79": "N88 1.02", "N88": "H79 1.02, C89 1.46, C86 1.46"}, "loewdin_charges_e": {"H79": 0.28, "N88": -0.43, "mean of all atoms": 0.03}, "homo_lumo_gap_eV": {"r²SCAN+rVV10": 5.03, "HSE06-D3(BJ)": 5.46}}]}, "structures": {"about": "Positions in Å of the reacting groups and the atoms that hold them, with the vacuum along +z. The slab is periodic in its plane, so two bonded atoms may be printed a cell apart. The minima and saddles are r²SCAN+rVV10's.", "the path's start": "Si42 6.87 9.44 13.73; Si47 9.59 12.16 13.72; Si54 10.36 8.66 14.94; Si55 8.66 10.37 14.93; H79 8.30 10.79 16.31; Si81 6.72 9.99 18.46; H82 5.85 9.45 19.54; H83 7.58 8.86 18.01; H84 5.83 10.42 17.35; C85 8.05 13.61 17.93; C86 7.13 12.70 18.74; C87 6.75 13.33 20.08; N88 7.69 11.34 18.88; C89 8.96 11.22 19.61; C90 8.85 10.26 20.79; C91 10.10 10.80 18.68; H92 9.01 13.77 18.43; H93 8.24 13.19 16.94; H94 7.59 14.59 17.80; H95 6.21 12.58 18.16; H96 7.64 13.50 20.70; H97 6.07 12.68 20.63; H98 6.27 14.29 19.93; H99 9.20 12.21 20.01; H100 8.62 9.25 20.45; H101 8.05 10.58 21.47; H102 9.78 10.22 21.35; H103 10.21 11.51 17.86; H104 11.05 10.75 19.23; H105 9.91 9.81 18.25", "saddle 1": "Si42 6.92 9.48 13.76; Si47 9.56 12.10 13.75; Si54 10.31 8.71 14.94; Si55 8.61 10.42 15.14; H79 8.37 11.00 17.03; Si81 6.99 9.80 18.34; H82 6.45 9.72 19.72; H83 7.82 8.62 18.04; H84 5.90 10.03 17.38; C85 8.10 13.64 17.43; C86 7.26 12.52 18.01; C87 6.56 12.95 19.29; N88 8.05 11.25 18.18; C89 9.28 11.35 19.05; C90 9.06 10.76 20.44; C91 10.47 10.70 18.36; H92 8.82 14.05 18.14; H93 8.64 13.31 16.53; H94 7.44 14.45 17.13; H95 6.50 12.26 17.26; H96 7.28 13.24 20.06; H97 5.92 12.17 19.70; H98 5.93 13.82 19.08; H99 9.48 12.42 19.15; H100 8.94 9.68 20.39; H101 8.20 11.19 20.94; H102 9.95 10.96 21.04; H103 10.68 11.17 17.40; H104 11.35 10.79 18.99; H105 10.29 9.63 18.18", "saddle 2": "Si42 6.92 9.47 13.74; Si47 9.55 12.10 13.75; Si54 10.31 8.71 14.93; Si55 8.60 10.41 15.12; H79 8.78 11.71 17.22; Si81 7.23 10.12 17.68; H82 6.57 10.01 19.02; H83 7.92 8.82 17.54; H84 6.10 10.53 16.81; C85 8.28 14.07 17.95; C86 7.48 12.84 18.35; C87 6.90 12.95 19.74; N88 8.32 11.59 18.15; C89 9.44 11.37 19.15; C90 9.04 10.46 20.30; C91 10.65 10.82 18.42; H92 9.14 14.23 18.61; H93 8.64 14.00 16.92; H94 7.64 14.95 18.02; H95 6.66 12.73 17.63; H96 7.67 13.13 20.49; H97 6.33 12.07 20.02; H98 6.22 13.81 19.76; H99 9.68 12.36 19.54; H100 8.87 9.44 19.96; H101 8.15 10.80 20.83; H102 9.87 10.44 21.01; H103 10.99 11.51 17.63; H104 11.48 10.69 19.12; H105 10.43 9.86 17.96", "saddle 3": "Si42 6.91 9.46 13.74; Si47 9.57 12.12 13.75; Si54 10.33 8.70 14.95; Si55 8.61 10.41 15.09; H79 9.22 12.15 17.15; Si81 7.23 10.68 17.21; H82 6.44 11.08 18.43; H83 7.48 9.24 17.53; H84 6.07 10.85 16.25; C85 9.01 14.44 18.07; C86 7.99 13.33 18.27; C87 7.36 13.41 19.65; N88 8.63 11.98 17.97; C89 9.55 11.46 19.04; C90 8.85 10.55 20.04; C91 10.71 10.73 18.38; H92 9.87 14.32 18.72; H93 9.36 14.49 17.04; H94 8.54 15.40 18.31; H95 7.20 13.43 17.52; H96 8.10 13.38 20.44; H97 6.62 12.63 19.81; H98 6.85 14.38 19.72; H99 9.94 12.33 19.57; H100 8.54 9.62 19.57; H101 7.98 11.01 20.50; H102 9.57 10.30 20.83; H103 11.24 11.37 17.67; H104 11.42 10.39 19.13; H105 10.36 9.84 17.84", "the path's end": "Si42 6.88 9.43 13.71; Si47 9.58 12.15 13.73; Si54 10.35 8.66 14.95; Si55 8.65 10.37 14.97; H79 11.75 10.77 17.61; Si81 7.81 10.94 17.08; H82 8.46 12.15 17.64; H83 7.90 9.81 18.04; H84 6.37 11.26 16.88; C85 12.40 12.58 19.43; C86 11.04 11.95 19.09; C87 10.14 11.88 20.31; N88 11.15 10.65 18.42; C89 11.71 9.55 19.24; C90 10.62 8.53 19.57; C91 12.88 8.89 18.53; H92 12.95 11.97 20.15; H93 13.01 12.68 18.53; H94 12.27 13.57 19.87; H95 10.56 12.61 18.36; H96 10.58 11.27 21.10; H97 9.17 11.45 20.05; H98 9.97 12.88 20.71; H99 12.09 9.96 20.18; H100 10.25 8.07 18.65; H101 9.78 9.01 20.06; H102 11.00 7.75 20.22; H103 13.70 9.59 18.39; H104 13.26 8.04 19.10; H105 12.58 8.51 17.55"}, "run_times": ["search for the step's paths with the learned potential PET-MAD and D3(BJ) (105 atoms): 4,661 s on 16 vCPUs (AMD EPYC).", "first guesses at the step's saddles with the learned potential PET-MAD and D3(BJ) (105 atoms): 325 s on 16 vCPUs (AMD EPYC).", "searches for saddles and their ends with a learned potential, and not DFT, 3 runs (105 atoms): 5 to 213 s each on one shared H100.", "turning groups about their bonds, with no energies: 3 s on 4 vCPUs (AMD EPYC).", "relaxations with a learned potential, and not DFT, 2 runs (83 to 105 atoms): 16 to 17 s each on one shared H100.", "checks of the proposed structures with the learned potential PET-MAD and D3(BJ), 2 runs (105 atoms): 86 to 230 s each on 8 vCPUs (AMD EPYC).", "r²SCAN+rVV10 relaxation in our DFT code, with the learned potential PET-MAD choosing the steps, 9 runs (80 to 105 atoms): 33 to 443 s each on 16 vCPUs (AMD EPYC, Intel Xeon).", "r²SCAN+rVV10 single point in our DFT code, with a search for lower electronic states, 16 runs (80 to 105 atoms): 49 to 311 s each on 16 vCPUs (AMD EPYC, AMD EPYC 9755, Intel Xeon).", "r²SCAN+rVV10 relaxation of a molecule in our DFT code, with the learned potential PET-MAD choosing the steps, 3 runs (22 to 25 atoms): 37 to 49 s each on 8 vCPUs (AMD EPYC, Intel Xeon).", "r²SCAN+rVV10 single point of a molecule in our DFT code, with a search for lower electronic states, 3 runs (22 to 25 atoms): 50 to 69 s each on 8 vCPUs (AMD EPYC, Intel Xeon).", "r²SCAN+rVV10 search for saddles and their ends in our DFT code, with the learned potential PET-MAD choosing the steps, 2 runs (105 atoms): 2,106 to 2,509 s each on 16 vCPUs (AMD EPYC, Intel Xeon).", "search for the lowest product with the learned potential PET-MAD and D3(BJ) (105 atoms): 294 s on 16 vCPUs (AMD EPYC).", "rev-vdW-DF2 single point of a molecule in our DFT code, with a search for lower electronic states, 2 runs (22 to 25 atoms): 27 to 30 s each on 8 vCPUs (AMD EPYC, Intel Xeon).", "RPBE single point of a molecule in our DFT code, with a search for lower electronic states, 2 runs (22 to 25 atoms): 15 to 16 s each on 8 vCPUs (AMD EPYC, Intel Xeon).", "HSE06-D3(BJ) single point of a molecule in our DFT code, with a search for lower electronic states (25 atoms): 13 s on one H200.", "ωB97M-V single point of a molecule in our DFT code, with a search for lower electronic states (25 atoms): 14 s on one H200.", "HSE06-D3(BJ) single point of a molecule in our DFT code, with a search for lower electronic states (22 atoms): 38 s on 16 vCPUs (Intel Xeon).", "ωB97M-V single point of a molecule in our DFT code, with a search for lower electronic states (22 atoms): 181 s on 16 vCPUs (Intel Xeon).", "rev-vdW-DF2 single point in our DFT code, with a search for lower electronic states (80 atoms): 32 s on 16 vCPUs (AMD EPYC).", "RPBE single point in our DFT code, with a search for lower electronic states (80 atoms): 24 s on 16 vCPUs (AMD EPYC).", "HSE06-D3(BJ) single point in our DFT code, with a search for lower electronic states (80 atoms): 20 s on one H200.", "ωB97M-V single point in our DFT code, with a search for lower electronic states (80 atoms): 43 s on one H200.", "rev-vdW-DF2 single points on 6 structures in our DFT code, with a search for lower electronic states (105 atoms): 726 s on 16 vCPUs (Intel Xeon).", "RPBE single points on 6 structures in our DFT code, with a search for lower electronic states (105 atoms): 549 s on 16 vCPUs (Intel Xeon).", "HSE06-D3(BJ) single points on 6 structures in our DFT code, with a search for lower electronic states (105 atoms): 2,074 s on 16 vCPUs (AMD EPYC).", "ωB97M-V single points on 6 structures in our DFT code, with a search for lower electronic states (105 atoms): 7,307 s on 16 vCPUs (AMD EPYC).", "r²SCAN+rVV10 force constants by finite differences in our DFT code, 7 runs (80 to 105 atoms): 232 to 1,508 s each on 16 vCPUs (AMD EPYC, Intel Xeon).", "r²SCAN+rVV10 force constants by finite differences in our DFT code, 2 runs (22 to 25 atoms): 240 to 372 s each on 8 vCPUs (AMD EPYC, Intel Xeon).", "single points of a molecule or a capped cluster in HSE06-D3(BJ), ωB97M-V, r²SCAN+rVV10, in a triple-zeta basis, in our DFT code, 9 runs (14 to 39 atoms): 8 to 46 s each on 8 vCPUs (AMD EPYC, Intel Xeon).", "CCSD(T) of a molecule or a capped cluster in a triple-zeta basis, with MP2 in a quadruple-zeta one, in our DFT code, 2 runs (14 to 17 atoms): 59 to 92 s each on 8 vCPUs (AMD EPYC, Intel Xeon).", "CCSD(T) of a molecule or a capped cluster in a triple-zeta basis, with MP2 in a quadruple-zeta one, in our DFT code, 2 runs (22 to 25 atoms): 194 to 330 s each on 16 vCPUs (AMD EPYC, Intel Xeon).", "CCSD(T) of a molecule or a capped cluster in a triple-zeta basis, with MP2 in a quadruple-zeta one, in our DFT code, 5 runs (39 atoms): 423 to 1,596 s each on 32 vCPUs (AMD EPYC, AMD EPYC 9755, Intel Xeon)."]}